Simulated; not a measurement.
{"formula": "Pt2SeS3", "space_group": "C2/m", "property": "band gap", "method": {"name": "HSE06, without phonons or spin–orbit coupling, but for the values that name the coupling", "program": "dft", "known_error": "In our tests on nine compounds of Pd, Pt or Ir without moments, none an oxide, fluoride or chloride, HSE06 missed the measured gap by 0.3 eV on average, either way."}, "notes": ["HSE06's band edges were sought on its k-mesh, at points where the ground state's bands lie at or near their edges, and where its own levels pointed to a narrower gap. So a place that symmetry doesn't fix is usually taken from those bands, and is only rough.", "The change that spin–orbit coupling makes to the gap is from HSE06 made self-consistent with it.", "Coordinates of k are in the reciprocal axes of the conventional cell."], "structure": {"cell": {"a": 15.162, "b": 3.567, "c": 12.349, "beta": 131.97}, "sites": [["Pt", "4i", 0.2466, 0, 0.121], ["Pt", "4i", 0.2524, 0, 0.625], ["Se", "4i", 0.1252, 0, 0.1906], ["S", "4i", 0.1465, 0, 0.7059], ["S", "4i", 0.3602, 0, 0.5471], ["S", "4i", 0.3606, 0, 0.0514]], "relaxed_in": "r²SCAN+rVV10", "starting_structure": "a calculated one from the Alexandria database"}, "values": {"band_gap_eV": 1.45, "gap_type": "indirect", "valence_top_at": "near k = (0.28, 0.1, −0.35)", "conduction_bottom_at": "near k = (0.89, 0.27, −0.49)", "least_direct_gap_eV": 1.84, "least_direct_gap_at": "near k = (0.2, 0.23, −0.53)", "band_gap_with_spin_orbit_eV": 1.47, "least_direct_gap_with_spin_orbit_eV": 1.85}, "ground_state": {"method": "r²SCAN+rVV10", "program": "dft", "energy_above_hull_meV_per_atom": 17, "band_gap_eV": 0.95, "band_gap_with_spin_orbit_eV": 0.95, "magnetic_order": "none"}, "run_times": {"this_property": ["HSE06 single point with band energies, 2 runs (12 atoms): 23 s (24 k-points, bands at 4 k-points) and 50 s (81 k-points, bands at 12 k-points) on 16 vCPUs (AMD EPYC).", "HSE06 single point (12 atoms, 81 k-points): 1.7 min on 16 vCPUs (AMD EPYC).", "HSE06+SOC single point with band energies (12 atoms, 24 k-points, bands at 4 k-points): 3.5 min on 16 vCPUs (AMD EPYC).", "Together these used 1.7 vCPU-hours."]}}